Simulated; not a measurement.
{"formula": "AgS3Br", "space_group": "P-1", "property": "electric field gradients and quadrupole couplings", "method": {"name": "r²SCAN+rVV10", "program": "dft", "known_error": "In our tests on 74 crystals, 83 quadrupole couplings of various elements lay typically 10% from the measured ones, and within 25% four times in five, though small ones can be far off."}, "notes": ["The gradients are for atoms at rest. Vzz is the tensor's principal value of largest size. A coupling is the size of eQVzz/h, for the isotope's tabulated quadrupole moment Q (Stone, IAEA, INDC(NDS)-0833, 2021). A site's number counts its element's sites in the structure's order.", "The remaining notes are on the crystal's structure and ground state.", "r²SCAN+rVV10 puts Cu's and Ag's filled d levels too high, so such a compound's gap is typically 0.6 to 1.1 eV too narrow, and can close."], "caution": "Some of these results are doubtful; see the notes after them.", "values": {"sites": {"Ag": {"Vzz_1e21_V_per_m2": 1.27, "asymmetry": 0.26}, "S1": {"Vzz_1e21_V_per_m2": -26.7, "asymmetry": 0.54, "isotope": "33S", "quadrupole_coupling_size_MHz": 44.7, "highest_NQR_line_MHz": 23.4}, "S2": {"Vzz_1e21_V_per_m2": -27.2, "asymmetry": 0.51, "isotope": "33S", "quadrupole_coupling_size_MHz": 45.6, "highest_NQR_line_MHz": 23.8}, "S3": {"Vzz_1e21_V_per_m2": -26.8, "asymmetry": 0.53, "isotope": "33S", "quadrupole_coupling_size_MHz": 45.0, "highest_NQR_line_MHz": 23.5}, "Br": {"Vzz_1e21_V_per_m2": 6.83, "asymmetry": 0.96, "Vzz_axis": "at 36° to its shortest bond (to Ag)", "isotope": "79Br", "quadrupole_coupling_size_MHz": 51.0, "highest_NQR_line_MHz": 29.1}}}, "structure": {"cell": {"a": 4.39, "b": 4.371, "c": 13.678, "alpha": 91.93, "beta": 102.58, "gamma": 85.82}, "sites": [["Ag", "2i", 0.2301, 0.2267, -0.0007], ["S", "2i", 0.0784, 0.8788, 0.7049], ["S", "2i", 0.2812, 0.389, 0.3606], ["S", "2i", 0.3331, 0.9135, 0.5952], ["Br", "2i", 0.354, 0.7333, 0.1234]], "relaxed_in": "r²SCAN+rVV10", "starting_structure": "a calculated one from the Alexandria database"}, "ground_state": {"method": "r²SCAN+rVV10", "program": "dft", "energy_above_hull_meV_per_atom": 56, "magnetic_order": "none"}, "notes_on_the_results": {"notes": ["By Löwdin's projections, Br's p orbital along the axis of Vzz holds 1.80 electrons, and the two across it 1.84 each on average. These counts move charge from anions to cations, so they compare only between sites with like neighbours, and to about 0.03 electron. In our tests an imbalance of under 0.2 electron followed the gradient poorly.", "Where the asymmetry is near 1, Vzz's sign and axis say little.", "The remaining notes are on the crystal's structure and ground state.", "The crystal's relaxation moved far from the starting structure."]}, "run_times": {"this_property": ["r²SCAN+rVV10 single point with electric field gradients (10 atoms, 168 k-points): 5 s on 16 vCPUs (AMD EPYC).", "r²SCAN+rVV10 single point (10 atoms, 168 k-points): 17 s on 16 vCPUs (Intel Xeon).", "Together these used 5.9 vCPU-minutes."]}}